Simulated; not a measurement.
{"formula": "BaPbO3", "space_group": "I4/mcm", "property": "effective masses", "method": {"name": "r²SCAN without spin–orbit coupling or phonons, as the bare bands' conductivity masses, averaged over each edge's carriers at 300 K", "program": "The DFT code and BoltzTraP2 26.3.1"}, "notes": ["A carrier's mass is the harmonic mean over directions.", "The distance to the next band is the least at one k-point, among the states within 0.1 eV of the edge.", "Spin–orbit coupling on its heavy atoms can change the masses markedly."], "caution": "Some of these results are doubtful; see the notes after them.", "values": {"electron_mass_mₑ": 0.36, "electron_masses_by_direction_mₑ": {"in the ab plane": 0.42, "along c": 0.29}, "electron_density_of_states_mass_mₑ": 0.36, "effective_density_of_conduction_states_at_300_K_per_cm3": 5.4e+18, "conduction_bottom_at": "Γ", "distance_to_the_next_conduction_band_eV": "over 5", "hole_mass_mₑ": 0.8, "hole_masses_by_direction_mₑ": {"in the ab plane": 1.3, "along c": 0.45}, "hole_density_of_states_mass_mₑ": 1.8, "effective_density_of_valence_states_at_300_K_per_cm3": 6.2e+19, "valence_top_at": "Γ", "distance_to_the_next_valence_band_eV": 0.07}, "structure": {"cell": {"a": 6.017, "c": 8.707}, "sites": [["Ba", "4b", 0, 0.5, 0.25], ["Pb", "4c", 0, 0, 0], ["O", "4a", 0, 0, 0.25], ["O", "8h", 0.2022, 0.7022, 0]], "relaxed_in": "r²SCAN", "starting_structure": "a calculated one from the Materials Project"}, "ground_state": {"method": "r²SCAN", "program": "dft", "energy_above_hull_meV_per_atom": 0, "magnetic_order": "none"}, "notes_on_the_results": {"notes": ["Electrons, whose edge lies at Γ: 0.42 mₑ in the ab plane and 0.29 along c, with a harmonic mean of 0.36. Their density-of-states mass, with all bands and valleys, is 0.36 mₑ. At the edge's own wavevector, the next band lies 5.16 eV higher. Among the states within 0.1 eV of the edge, that vertical distance falls to about 5.09 eV.", "The gap of these bands, 0.12 eV, is well under HSE06's with spin–orbit coupling, 0.32, so a light band's mass is probably too light.", "The remaining notes are on the crystal's structure and ground state.", "In r²SCAN, a gap as narrow as this crystal's is often half the real one, or less."], "on_the_method": {"known_error": "These bands' gap is far from HSE06's, which our tests don't cover, and a light band's mass can then be off by a factor of two or more."}}, "run_times": {"this_property": ["r²SCAN single point with band energies, 2 runs (10 atoms, 5×5×5 k-mesh): 9 s (bands at 40 k-points) and 9 s (bands at 100 k-points) on 4 vCPUs (AMD EPYC).", "r²SCAN single point with band energies, 4 runs (10 atoms, 5×5×5 k-mesh): from 7 s (bands at 245 k-points) to 9 s (bands at 221 k-points) on 16 vCPUs (AMD EPYC), summing to 32 s.", "BoltzTraP2, band interpolation and Boltzmann transport (10 atoms, 5 bands, 574 irreducible k-points): 19 s on 4 vCPUs (AMD EPYC).", "Together these used 11 vCPU-minutes."]}}